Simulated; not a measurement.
{"formula": "Ag2GeO3", "space_group": "Cmc2_1", "property": "spin–orbit splittings at the band edges", "method": {"name": "r²SCAN with spin–orbit coupling", "program": "dft", "known_error": "In our tests on 11 semiconductors with no atom heavier than tellurium, r²SCAN's split-off energies were typically 5% under the measured ones (in Carrier and Wei, arXiv:cond-mat/0403409), while its gaps are usually too narrow, and its spin splittings have had only one test against measurement (Sakano et al., arXiv:1205.3005)."}, "notes": ["The bands, and so the gap, were made self-consistent with spin–orbit coupling, with no atom moved.", "Coordinates of k are in the reciprocal axes of the conventional cell.", "The remaining notes are on the crystal's structure and ground state.", "r²SCAN puts Cu's and Ag's filled d levels too high, so such a compound's gap is typically 0.8 to 1.5 eV too narrow, and can close."], "caution": "Some of these results are doubtful; see the notes after them.", "structure": {"cell": {"a": 9.841, "b": 6.78, "c": 5.134}, "sites": [["Ag", "8b", 0.1498, 0.093, 0], ["Ge", "4a", 0, 0.3605, 0.502], ["O", "4a", 0, 0.4026, 0.1563], ["O", "8b", 0.1485, 0.2372, 0.5809]], "relaxed_in": "r²SCAN", "starting_structure": "a calculated one from the Open Quantum Materials Database"}, "values": {"r²SCAN_gap_without_the_coupling_eV": 0.3, "r²SCAN_gap_with_the_coupling_eV": 0.23, "valence_top_at": "near k = (1, 0.11, 0)", "conduction_bottom_at": "Γ", "valence_spin_splitting_meV": 72, "valence_spin_splitting_coefficient_α_eV_Å": 0.37, "conduction_spin_splitting_meV": 0, "conduction_spin_splitting_coefficient_α_eV_Å": 0.12}, "measured": ["Measured on Ag2GeO3 (phase not stated): band gap 1.8 eV."], "ground_state": {"method": "r²SCAN", "program": "dft", "energy_above_hull_meV_per_atom": 41, "magnetic_order": "none"}, "notes_on_the_results": {"notes": ["r²SCAN's gap with the coupling, 0.23 eV, is well under HSE06's with spin–orbit coupling, 1.18, which can make the spin splittings many times too large.", "Without the coupling, neither edge is a threefold level that lies clear of the other bands, so no split-off energy is given.", "Spins at the valence edge: the band's two branches lie 72 meV apart. The edge lies 0.103 Å⁻¹ from the zone-boundary point k = (1, 0, 0), where time reversal makes them meet, and 21 meV higher than the band there. Near that point they part by 2αk, with a linear coefficient α of 0.37 eV Å along [0 1 0], 0.08 along [1 0 0], and next to nothing at right angles to both. The spins keep mostly to one axis, along [1 0 0]. Their component along it makes up 100% of their squared length, with each direction of k weighted by its splitting squared. By the same measure, Rashba's pattern makes up 56%. But the spin–orbit field that splits the branches keeps less to one axis than the spins do, since they follow it more fully along some axes than along others. The field's share, which is the largest α² over the sum of α² along α's three principal axes, is 96%, and counts as the overall share.", "Spins at the conduction edge: the band's two branches lie within 1 meV of each other. Near Γ they part by 2αk, with a linear coefficient α of 0.12 eV Å along [0 1 0] and next to nothing across it. The spins keep mostly to one axis, along [1 0 0]. Their component along it makes up 96% of their squared length, with each direction of k weighted by its splitting squared. By the same measure, Rashba's pattern makes up 30%.", "The remaining notes are on the crystal's structure and ground state.", "Another structure of this formula, one from the Materials Project in space group P2_12_12_1, lies 26 meV per atom below the crystal."]}, "run_times": {"this_property": ["r²SCAN+SOC single point with band energies (12 atoms, 90 k-points, with a search for the band edges over many further k-points): 40 s on 16 vCPUs (AMD EPYC)."]}}